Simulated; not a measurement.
{"material": "amorphous SiO₂/largely crystalline HfO₂ with an oxide layer of 75% Zr and 25% Sn", "family": "dipole layers between amorphous silica and largely crystalline hafnia", "design": {"dopant": "Zr", "codopant": "Sn", "share": 25}, "added_cations_1e14_per_cm2": {"Sn": 1.81, "Zr": 5.44}, "method": "Learned potentials made this structure. NEP89 quenched the two films, and PET-MAD relaxed them, and then, with every mass set to 25 u, melted the middle of the stack at 5000 K, held it at 3200 K for 4.5 ps, cooled it to 1400 K in 9 ps and then to 100 K, and relaxed it. r²SCAN at 500 eV (PAW, Γ point, dipole correction) then relaxed it for up to 12 steps, towards 0.12 eV/Å. Atoms tagged 0 stayed where the potentials put them, and those tagged 2 moved as one body. The undoped stacks' and crystalline oxides' values were calculated beforehand in the DFT code, with the same PAW files. A threshold shift is the vacuum step of a blank, which is the same stack with a layer of HfO₂, less this stack's.", "check_against_measurements": "This method missed its check: for six elements, differences between mean shifts were 0.32 V off, where 0.25 was allowed and predicting no change gives 0.44. That supports a large change's direction, and not its size. The other quantities are unchecked. No measured shift was compared for Sn. No measured shift was compared for Zr.", "limits": "There is no silicon channel, gate metal or fixed charge, and the layer was put at the interface by hand. The potentials have no explicit long-range electrostatics. PET-MAD's energies favour large dipoles more than r²SCAN's do, so it probably exaggerates differences between layers. The slab's free faces can set its gap. The melt's height is fixed by an assumed volume for each oxide, which the added thickness mostly repeats.", "note": "This is one small glass. Its step scatters from glass to glass by 0.6 to 1.2 V, depending on the layer, so only the mean of many is a prediction. A state's shares are as the DFT code divides it among the atoms, and another division would give other shares.", "zero_of_the_shifts": "The blank only adds HfO₂ to HfO₂, which should shift nothing, yet its vacuum step lies 0.26 ± 0.05 V from that of the stack with no layer, for an unknown cause. So the zero of these shifts is unsure by about that much, and those from the blank were mostly more negative than the measured ones. This layer's mean shift is negative from the blank and positive from the stack with no layer, so the calculation doesn't show which way it moves a threshold.", "threshold_shift_of_all_cells_V": {"mean": -0.15, "standard_error": 0.069, "cells": 124, "mean_from_the_stack_with_no_layer": 0.107}, "r2SCAN": {"vacuum_step_hafnia_less_silica_eV": -1.913, "slab_gap_eV": 3.715, "highest_filled_state_shares": {"Si": 0.01, "O": 0.95, "Hf": 0.02, "Zr": 0.01, "Sn": 0.0}, "lowest_empty_state_shares": {"Si": 0.01, "O": 0.52, "Hf": 0.13, "Zr": 0.09, "Sn": 0.26}, "threshold_shift_V": 0.387, "largest_force_left_eV_per_angstrom": 0.31, "dopants": {"Sn": {"effective_coordination_number": 5.2, "oxygen_bond_angstrom": 2.034, "share_of_its_oxygens_on_Si": 0.27, "share_of_its_oxygens_on_Hf": 0.64}, "Zr": {"effective_coordination_number": 4.35, "oxygen_bond_angstrom": 2.016, "share_of_its_oxygens_on_Si": 0.45, "share_of_its_oxygens_on_Hf": 0.36}}, "Si_O_Si_bridges": 40, "oxygens_on_one_Si": 16, "O_O_bonds": 0}, "structure_from_the_learned_potentials": {"cell_angstrom": [10.5, 10.5, 30.0], "elements": "Si Si O O Si O Si O Si Si O O O O O O Si O O Si O O Si O O O O O Si O O O O Si O O Si Si O O Si O Si Si O O Si Si O O O O O O Si O O O O O O O Si O O Si O Si Si O O Si O O O Hf Hf O Hf Hf O Hf Hf O O O O O O Hf O O O O O O O O O Hf Hf O O O Hf Hf O O O Hf O O O O Hf O Hf O O Hf Hf O Hf Hf Hf Hf O O O O O Hf O Hf O O O O O Hf O O O Hf O Zr O O O O O Zr O Zr Zr O O Zr O O O O O O O Sn Zr Sn", "tags": "101011110001111000100001101100000001100111100011101010011100011000010001112212221112122122111221222121121112122221211122121121211122221121211122111111111111111111111111", "positions_angstrom": [[3.02, 8.853, 12.686], [3.743, 7.962, 6.499], [0.847, 5.494, 12.171], [6.683, 7.696, 8.394], [10.087, 5.094, 11.212], [1.312, 7.898, 9.776], [5.074, 6.968, 17.459], [2.702, 5.609, 9.538], [7.82, 4.75, 7.552], [2.595, 2.684, 7.829], [5.491, 1.182, 6.666], [2.535, 9.678, 17.115], [3.881, 7.686, 11.894], [6.481, 0.364, 13.788], [5.904, 10.236, 11.066], [7.615, 5.301, 9.071], [2.109, 6.927, 8.809], [10.08, 1.79, 8.665], [6.154, 6.738, 10.806], [6.416, 6.373, 9.279], [4.412, 10.348, 8.628], [3.906, 3.559, 8.148], [4.159, 0.345, 7.091], [10.161, 10.252, 13.178], [5.494, 5.997, 13.223], [9.396, 4.462, 7.389], [4.776, 2.874, 12.954], [4.134, 1.468, 10.717], [6.806, 7.455, 6.782], [1.114, 6.364, 7.677], [6.284, 1.548, 9.162], [2.072, 2.208, 9.265], [2.573, 7.153, 5.647], [4.028, 4.717, 9.269], [5.128, 5.672, 8.616], [1.834, 9.543, 11.85], [10.189, 7.91, 9.856], [6.64, 1.864, 7.597], [7.368, 5.939, 6.527], [2.374, 2.835, 12.002], [2.845, 0.6, 16.342], [0.015, 3.72, 10.393], [0.326, 10.141, 11.721], [9.496, 8.738, 6.854], [3.752, 9.564, 6.199], [1.523, 3.654, 7.155], [5.726, 9.974, 12.697], [0.538, 2.242, 9.889], [4.412, 4.083, 10.7], [0.493, 5.216, 5.459], [8.867, 4.798, 12.246], [6.892, 3.44, 7.32], [4.118, 9.992, 13.051], [9.544, 8.254, 8.416], [1.056, 6.641, 6.085], [9.75, 6.419, 10.328], [9.878, 9.118, 10.874], [0.37, 1.107, 11.027], [3.296, 7.754, 8.064], [2.926, 1.389, 6.938], [8.011, 1.134, 7.199], [1.768, 0.662, 15.142], [3.939, 2.79, 11.582], [10.473, 7.84, 5.902], [5.292, 7.533, 6.167], [9.605, 1.288, 7.171], [10.063, 10.273, 6.789], [5.193, 0.591, 9.886], [0.107, 3.94, 6.451], [7.954, 8.522, 6.312], [10.096, 2.412, 6.063], [5.434, 7.204, 12.168], [3.174, 3.944, 18.715], [3.223, 8.945, 20.306], [1.961, 4.025, 22.724], [8.681, 0.524, 24.106], [7.129, 2.281, 19.184], [4.679, 7.529, 22.53], [3.434, 0.526, 24.115], [6.095, 2.275, 23.005], [8.699, 7.028, 18.429], [1.77, 9.477, 18.984], [1.854, 2.308, 19.225], [9.932, 4.028, 22.519], [8.316, 3.989, 18.814], [9.93, 0.527, 22.523], [4.73, 2.279, 24.482], [5.774, 7.854, 18.712], [4.68, 0.53, 22.527], [0.848, 5.776, 23.005], [2.376, 8.155, 14.026], [10.221, 8.796, 16.13], [6.524, 2.22, 17.087], [9.929, 7.527, 22.52], [1.96, 7.528, 22.725], [8.294, 0.656, 18.799], [9.978, 2.278, 24.48], [7.538, 9.277, 24.529], [7.537, 5.772, 24.534], [7.015, 9.551, 18.889], [6.095, 9.276, 23.007], [2.965, 0.587, 19.236], [6.242, 5.892, 17.304], [2.287, 2.276, 24.541], [9.784, 7.466, 20.357], [9.656, 0.51, 20.363], [0.801, 7.5, 18.821], [2.288, 9.276, 24.54], [5.776, 9.282, 20.85], [3.432, 7.526, 24.117], [7.21, 0.526, 22.714], [4.68, 4.033, 22.53], [1.96, 0.526, 22.727], [5.712, 0.614, 18.967], [0.847, 2.276, 23.009], [5.844, 2.247, 20.896], [7.218, 5.61, 19.049], [5.697, 3.829, 18.897], [9.979, 9.272, 24.48], [8.684, 7.522, 24.106], [9.725, 4.05, 20.414], [7.536, 2.273, 24.528], [4.454, 0.517, 20.507], [4.516, 7.478, 20.406], [0.846, 9.275, 23.008], [10.044, 7.044, 16.872], [7.21, 4.026, 22.715], [2.976, 5.15, 14.158], [8.585, 5.802, 20.649], [0.53, 9.294, 20.811], [7.206, 7.524, 22.722], [3.432, 4.026, 24.116], [9.979, 5.773, 24.477], [8.683, 4.023, 24.104], [0.607, 5.794, 20.821], [5.882, 5.78, 20.705], [4.73, 5.777, 24.491], [0.567, 2.281, 20.854], [2.287, 5.776, 24.536], [4.419, 4.046, 20.459], [8.584, 2.3, 20.667], [3.266, 5.785, 20.627], [4.732, 9.278, 24.486], [6.093, 5.774, 23.013], [0.631, 4.096, 18.891], [4.538, 2.828, 17.259], [7.166, 3.732, 14.561], [8.551, 9.124, 20.234], [0.504, 0.602, 18.848], [3.708, 6.726, 18.378], [3.296, 2.395, 20.736], [10.378, 0.007, 15.084], [4.436, 0.971, 16.087], [2.805, 6.767, 15.319], [5.327, 4.306, 14.161], [4.534, 7.422, 16.02], [6.242, 8.434, 12.829], [6.83, 0.663, 15.767], [6.967, 9.571, 16.905], [1.448, 6.225, 16.713], [2.527, 1.994, 17.223], [4.46, 4.182, 15.959], [8.786, 1.0, 15.576], [9.287, 5.952, 15.443], [0.109, 3.374, 14.3], [1.952, 5.688, 19.003], [8.932, 4.459, 14.198], [1.606, 4.066, 13.268]]}, "structure_after_r2SCAN": {"cell_angstrom": [10.5, 10.5, 30.0], "elements": "Si Si O O Si O Si O Si Si O O O O O O Si O O Si O O Si O O O O O Si O O O O Si O O Si Si O O Si O Si Si O O Si Si O O O O O O Si O O O O O O O Si O O Si O Si Si O O Si O O O Hf Hf O Hf Hf O Hf Hf O O O O O O Hf O O O O O O O O O Hf Hf O O O Hf Hf O O O Hf O O O O Hf O Hf O O Hf Hf O Hf Hf Hf Hf O O O O O Hf O Hf O O O O O Hf O O O Hf O Zr O O O O O Zr O Zr Zr O O Zr O O O O O O O Sn Zr Sn", "tags": "101011110001111000100001101100000001100111100011101010011100011000010001112212221112122122111221222121121112122221211122121121211122221121211122111111111111111111111111", "positions_angstrom": [[3.136, 8.858, 12.663], [3.743, 7.962, 6.499], [0.883, 5.48, 12.151], [6.683, 7.696, 8.394], [10.102, 5.093, 11.215], [1.317, 7.901, 9.774], [5.437, 7.274, 17.363], [2.704, 5.61, 9.542], [7.82, 4.75, 7.552], [2.595, 2.684, 7.829], [5.491, 1.182, 6.666], [2.875, 10.143, 16.975], [3.995, 7.793, 11.743], [6.611, 0.442, 13.708], [5.959, 10.24, 11.044], [7.615, 5.301, 9.071], [2.109, 6.927, 8.809], [10.08, 1.79, 8.665], [6.242, 6.712, 10.826], [6.416, 6.373, 9.279], [4.412, 10.348, 8.628], [3.906, 3.559, 8.148], [4.159, 0.345, 7.091], [10.293, 10.315, 13.218], [5.42, 6.104, 13.246], [9.396, 4.462, 7.389], [4.839, 2.787, 12.875], [4.125, 1.418, 10.68], [6.806, 7.455, 6.782], [1.114, 6.364, 7.677], [6.284, 1.548, 9.162], [2.072, 2.208, 9.265], [2.573, 7.153, 5.647], [4.028, 4.717, 9.269], [5.128, 5.672, 8.616], [1.898, 9.532, 11.894], [10.195, 7.904, 9.858], [6.64, 1.864, 7.597], [7.368, 5.939, 6.527], [2.38, 2.778, 11.952], [3.127, 1.056, 16.186], [-0.003, 3.687, 10.432], [0.392, 10.126, 11.735], [9.496, 8.738, 6.854], [3.752, 9.564, 6.199], [1.523, 3.654, 7.155], [5.818, 10.014, 12.678], [0.542, 2.227, 9.89], [4.412, 4.059, 10.692], [0.493, 5.216, 5.459], [8.888, 4.857, 12.284], [6.892, 3.44, 7.32], [4.217, 10.008, 13.067], [9.544, 8.254, 8.416], [1.056, 6.641, 6.085], [9.769, 6.403, 10.313], [9.925, 9.082, 10.933], [0.411, 1.066, 11.003], [3.296, 7.754, 8.064], [2.926, 1.389, 6.938], [8.011, 1.134, 7.199], [1.981, 1.121, 15.042], [3.943, 2.738, 11.537], [10.473, 7.84, 5.902], [5.292, 7.533, 6.167], [9.605, 1.288, 7.171], [10.063, 10.273, 6.789], [5.213, 0.569, 9.871], [0.107, 3.94, 6.451], [7.954, 8.522, 6.312], [10.096, 2.412, 6.063], [5.501, 7.275, 12.13], [3.551, 4.3, 18.662], [3.651, 9.282, 20.16], [2.398, 4.346, 22.623], [9.117, 0.845, 24.005], [7.5, 2.605, 19.084], [5.116, 7.851, 22.429], [3.87, 0.847, 24.014], [6.531, 2.597, 22.904], [9.171, 7.263, 18.3], [2.171, 9.816, 18.836], [2.24, 2.643, 19.156], [10.368, 4.349, 22.419], [8.694, 4.296, 18.728], [10.367, 0.848, 22.422], [5.166, 2.6, 24.381], [6.154, 8.191, 18.59], [5.116, 0.851, 22.427], [1.284, 6.097, 22.904], [2.643, 8.011, 13.975], [10.538, 9.067, 16.07], [6.803, 2.553, 17.018], [10.365, 7.848, 22.42], [2.397, 7.849, 22.624], [8.663, 0.977, 18.707], [10.415, 2.6, 24.379], [7.975, 9.598, 24.428], [7.974, 6.093, 24.434], [7.372, 9.892, 18.776], [6.531, 9.597, 22.906], [3.333, 0.928, 19.151], [6.631, 6.219, 17.213], [2.724, 2.597, 24.44], [10.204, 7.784, 20.238], [10.048, 0.812, 20.252], [1.246, 7.813, 18.704], [2.725, 9.598, 24.439], [6.197, 9.598, 20.748], [3.869, 7.847, 24.016], [7.646, 0.847, 22.613], [5.116, 4.355, 22.429], [2.396, 0.847, 22.626], [6.074, 0.938, 18.885], [1.284, 2.597, 22.908], [6.254, 2.588, 20.8], [7.636, 5.938, 18.941], [6.071, 4.171, 18.798], [10.416, 9.593, 24.379], [9.12, 7.844, 24.006], [10.105, 4.354, 20.322], [7.973, 2.595, 24.428], [4.83, 0.82, 20.41], [4.929, 7.798, 20.314], [1.283, 9.596, 22.908], [10.443, 7.25, 16.696], [7.647, 4.347, 22.614], [3.117, 4.933, 14.042], [8.997, 6.126, 20.556], [0.94, 9.617, 20.69], [7.643, 7.845, 22.621], [3.869, 4.347, 24.015], [10.415, 6.094, 24.376], [9.119, 4.344, 24.004], [1.027, 6.127, 20.73], [6.303, 6.115, 20.601], [5.166, 6.098, 24.391], [0.964, 2.593, 20.764], [2.723, 6.098, 24.435], [4.827, 4.38, 20.385], [8.982, 2.607, 20.568], [3.673, 6.113, 20.612], [5.168, 9.6, 24.385], [6.529, 6.095, 22.912], [1.013, 4.429, 18.823], [4.877, 3.275, 17.172], [7.196, 3.783, 14.497], [8.959, 9.416, 20.082], [0.876, 0.926, 18.736], [4.128, 7.003, 18.368], [3.705, 2.724, 20.641], [10.615, 0.308, 15.054], [4.706, 1.48, 15.87], [3.27, 6.627, 15.216], [5.357, 4.3, 13.984], [4.796, 7.684, 15.964], [6.335, 8.468, 12.823], [7.035, 1.002, 15.618], [7.212, 9.958, 16.802], [1.839, 6.416, 16.584], [2.874, 2.407, 17.141], [4.706, 4.704, 15.892], [8.994, 1.302, 15.462], [9.552, 6.094, 15.387], [0.128, 3.4, 14.259], [2.345, 6.024, 18.986], [9.005, 4.55, 14.232], [1.632, 4.022, 13.205]]}, "run_times": ["melt and quench of 2 cells with the learned potential PET-MAD, 64 runs (168 atoms): 4,384 to 7,392 s each on 4 vCPUs (AMD EPYC).", "r²SCAN relaxation, 128 runs (168 atoms): 112 to 1,447 s each on 16 vCPUs (AMD EPYC, Intel Xeon).", "HSE06 single point, 4 runs (168 atoms): 461 to 690 s each on 16 vCPUs (AMD EPYC, Intel Xeon)."]}